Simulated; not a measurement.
{"formula": "Cu6SnWSe8", "space_group": "F-43m", "property": "point defect", "of": {"defect": "W on Sn's site"}, "method": {"name": "HSE06 supercell at one k-point, with the atoms held where r²SCAN left them after a search in PBEsol, and corrected for its size", "program": "VASP 6.6.1, with our DFT code for the band gap and the permittivities, and pydefect 0.10.1 for the correction"}, "notes": ["Charges from +2 to 0 were calculated, in a supercell of 64 atoms whose images lie 11.3 Å apart. There, at one mean-value k-point, away from Γ, VASP relaxed eleven defect structures with PBEsol, and then, with r²SCAN, the best at each charge that the defect held. A relaxation stops, often at its first step in the second functional, once it is predicted to gain under 4 meV more in the first or 8 meV in the second, and that gain is counted. One that runs out of steps may have up to 50 meV left. The size correction (after Kumagai and Oba) uses a static permittivity of 9.5, from our DFT code's perturbation theory with r²SCAN. That functional gives this crystal a direct gap of only 0.38 eV, so the permittivity is a rough one, from a coarse k-mesh that avoids the points of high symmetry.", "Each charge's spin was chosen at a k-point that splits degenerate levels, and in PBEsol unless another came close there, so a higher one may be the true one. Only the nearest neighbours are listed, so longer bonds may be left out.", "The remaining notes are on the crystal's structure and ground state.", "r²SCAN puts Cu's and Ag's filled d levels too high, so such a compound's gap is typically 0.6 to 1.1 eV too narrow, and can close."], "caution": "The crystal's structure or ground state is in some doubt; see the notes after the results.", "structure": {"cell": {"a": 11.293}, "sites": [["Cu", "24f", 0.2468, 0, 0], ["Sn", "4c", 0.25, 0.25, 0.25], ["W", "4a", 0, 0, 0], ["Se", "16e", 0.3816, 0.3816, 0.3816], ["Se", "16e", 0.8775, 0.8775, 0.8775]], "relaxed_in": "r²SCAN", "starting_structure": "a calculated one from the Open Quantum Materials Database"}, "values": {"host_band_gap_eV": 1.05, "stable_charges": [2, 1, 0], "further_charges_may_be_stable": true, "transition_levels": [{"charges": "+2/+1", "above_valence_band_eV": 0.26, "below_conduction_band_eV": 0.79}, {"charges": "+1/0", "above_valence_band_eV": 0.62, "below_conduction_band_eV": 0.44}]}, "ground_state": {"method": "r²SCAN", "program": "our DFT code", "energy_above_hull_meV_per_atom": 0, "magnetic_order": "none"}, "notes_on_the_results": {"notes": ["VASP then ran HSE06 on four of the defect's structures and on the perfect cell, with the atoms held. Those are the states that were stable in r²SCAN or might become so, with any other spin that lay lowest in PBEsol but that neither of the two could hold, and the hybrid hasn't tested any other charge. The valence-band top is the perfect cell's highest level, moved by r²SCAN's step from its k-point to the true top, and the gap of 1.1 eV is HSE06's by our DFT code. These values leave out spin–orbit coupling, which narrows the ground state's gap by 0.03 eV.", "As the Fermi level rises through the gap, the defect's charge goes from +2 to +1, then 0. (+2/+1) lies 0.26 eV above the valence-band top and 0.79 eV below the conduction-band bottom. (+1/0) lies 0.62 eV above the valence-band top and 0.44 eV below the conduction-band bottom. No negative state was found to be stable in the gap.", "Counting from the valence-band top, the study from r²SCAN's energies, in the same gap, has (+2/+1) at 0.54 eV; (+1/0) at 0.78 eV.", "At a charge of +2, it has 4 Se at 2.37 Å, where Sn had 4 Se at 2.57 Å. At a charge of +1, with one unpaired electron and 83% of the atoms' spin on one W, it has 4 Se at 2.40 Å, where Sn had 4 Se at 2.57 Å. At a charge of 0, with two unpaired electrons and 85% of the atoms' spin on one W, it has 4 Se at 2.43 Å, where Sn had 4 Se at 2.57 Å.", "Where W has a partly filled d or f shell, its levels are less sure, since its structures and spins come from semilocal functionals, and a hybrid too can misplace such a shell. No run was made at a negative charge, since the search stops where PBEsol shows no level of the defect's own for more electrons, so such a state isn't ruled out. That near the valence-band top, and at so high a charge, (+2/+1) may not lie in the gap at all, given the error of the correction for the cell's size.", "The remaining notes are on the crystal's structure and ground state.", "The ground state's band edges weren't searched for again with spin–orbit coupling, so its gap with that may be too wide."], "on_the_method": {"known_error": "This sort of defect wasn't checked systematically, but donors' levels deeper than 0.1 eV were 0.3 eV from measured ones on average, and anion vacancies' 0.5 eV."}}, "run_times": {"this_property": ["Our DFT code, r²SCAN single point (16 atoms, 3×3×3 k-mesh): 7 s on 4 vCPUs (AMD EPYC).", "Our DFT code, HSE06 single point (16 atoms, 4×4×4 k-mesh): 77 s on 16 vCPUs (AMD EPYC).", "Our DFT code, r²SCAN single point with band energies (16 atoms, 4×4×4 k-mesh, bands at 4 k-points): 15 s on 4 vCPUs (AMD EPYC).", "Our DFT code, r²SCAN DFPT permittivity and Born charges with their ground state (16 atoms, 3×3×3 k-mesh): 2.1 min on 16 vCPUs (AMD EPYC).", "Our DFT code, r²SCAN DFPT Γ-point phonons with their ground state (16 atoms, 3×3×3 k-mesh): 19 min on 16 vCPUs (AMD EPYC).", "pydefect, finite-size charge corrections, 13 runs: 2 to 5 s each on 4 vCPUs (AMD EPYC), summing to 39 s.", "Its runs, timed or not, include those on the perfect crystal, and the semilocal search for the defect's structures."]}}